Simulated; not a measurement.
{"formula": "GdI2Cl", "space_group": "C2/m", "property": "band gap", "method": {"name": "HSE06, without phonons or spin–orbit coupling, but for the values that name the coupling", "program": "dft", "known_error": "In our tests on 150 semiconductors to which it gave 1 to 4 eV, HSE06 missed the measured gap by 0.3 eV on average, and was up to about 1 eV too narrow in ionic ones."}, "notes": ["That is with the moments along c, and is only an estimate, since a magnet's band edges may be other states in the two methods.", "Coordinates of k are in the reciprocal axes of the conventional cell.", "The remaining notes are on the crystal's structure and ground state.", "r²SCAN+rVV10 can choose the wrong magnetic order, or give one to a crystal that really has none."], "structure": {"cell": {"a": 7.574, "b": 12.484, "c": 7.29, "beta": 108.85}, "sites": [["Gd", "4g", 0, 0.1612, 0], ["I", "8j", 0.2492, 0.168, 0.745], ["Cl", "4i", 0.1926, 0, 0.2158]], "relaxed_in": "r²SCAN+rVV10", "starting_structure": "a calculated one, made by putting other elements into a structure from the Materials Project or the Crystallography Open Database and relaxing it with the learned potential PET-OMat"}, "values": {"band_gap_eV": 3.75, "gap_type": "indirect", "valence_top_at": "zone-boundary point k = (0, 1, 0)", "conduction_bottom_at": "zone-boundary point k = (0.5, 0.5, −0.5)", "least_direct_gap_eV": 3.89, "least_direct_gap_at": "zone-boundary point k = (0, 1, 0)", "band_gap_with_spin_orbit_eV": 3.45}, "ground_state": {"method": "r²SCAN+rVV10", "program": "dft", "energy_above_hull_meV_per_atom": 38, "band_gap_eV": 2.55, "band_gap_with_spin_orbit_eV": 2.25, "magnetic_order": "antiferromagnetic"}, "notes_on_the_results": {"notes": ["The gap with spin–orbit coupling is HSE06's, less the 0.30 eV that the coupling takes from the gap in r²SCAN+rVV10 on this structure."]}, "run_times": {"this_property": ["HSE06 single point with band energies (8 atoms, 3×3×3 k-mesh, bands at 6 k-points, spin-polarised): 31 s on 16 vCPUs (AMD EPYC)."]}}